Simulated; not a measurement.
{"fragment": "MoOCp", "formula": "MoC5H5O", "abbreviations": {"Cp": "cyclopentadienyl, C5H5"}, "face": "Mo(111)", "about": "Part of a network of reactions for the thermal atomic layer deposition of Mo on itself. The slab was cut from the crystal at rev-vdW-DF2's lattice (a = 3.149 Å), and is 9.7 Å thick, with its lowest 50% of atoms held. In rev-vdW-DF2 its surface energy is 8% above that of the lowest face that was tried, (110). In rev-vdW-DF2's tests of this slab with Cl, CO and an adatom, a finer k-mesh than the energies' moved an energy of adsorption by up to 0.03 eV (1.5%), a wider cell (where the site was the same) by 0.010 eV (0.6%), and more held layers by 0.06 eV (3.7%), where the percentages are of those energies' mean size.", "method": "Plane-wave PAW DFT. rev-vdW-DF2 made the structures and vibrations, from starts that learned potentials proposed, and r²SCAN+rVV10, optB88-vdW and RPBE are single points on those structures. optB88-vdW is close kin to rev-vdW-DF2, so their agreement shows little, and RPBE has no dispersion, so it binds large fragments too weakly. A star marks what is adsorbed. Each fragment is alone in its cell on a clean face, where a film that grows is crowded and rough. Energies are electronic, with no zero-point energy unless they say so. The slab is Mo84, with its lowest 42 atoms held, in a cell of 1.20 nm² by 27.5 Å, with a dipole correction. Its k-mesh is 2×2 shifted for structures and 3×3 shifted for energies, which are extrapolated from a Gaussian smearing of 0.2 eV. Each energy had a search for lower electronic states. rev-vdW-DF2's also tested for a magnet, and the other methods have spin only where it found one. Free molecules and solids were relaxed in rev-vdW-DF2 too, in cells and meshes of their own, and each method has one cutoff for them and the slab. Atoms count as bonded within 1.22 times the sum of their covalent radii plus 0.1 Å, and hollows of different stacking aren't told apart. Wavenumbers are with the slab held still, so by the reduced mass the stretch of a bond to one of its atoms is too low, by up to about half where that atom is much the lighter.", "search": "The learned potential PET-MAD relaxed 112 starts, which were made by docking it at random sites. It then tried 96 changes to the lowest. Another learned potential relaxed 144 more starts. DFT relaxed 5 of the proposed structures.", "known_errors": ["Against 9 binding energies of H, O and small molecules on Ru, Rh and Ir, derived from measurements, the mean absolute error was 0.33 eV (29% of the mean size) in rev-vdW-DF2, 0.49 (43%) in r²SCAN+rVV10, 0.33 (29%) in optB88-vdW and 0.29 (25%) in RPBE. In rev-vdW-DF2, all of them were too strong. RPBE's error is mostly that of NH₃ and two alkanes, which it binds too weakly or not at all. In rev-vdW-DF2, 7 differences between them of over 0.2 eV (0.61 on average) were 25% off, and 100% had the right sign. So rev-vdW-DF2 missed our pass mark (0.2 eV and 25%, with differences under 50% off and 85% right in sign). Trends between faces are barely tested. No measured case had a halogen, a precursor or a large ligand, or was on Mo or a compound.", "In all 26 whole reactions that were checked against tabulated enthalpies (of metal halides, carbonyls and RuO₄), all four methods put the way from the gaseous precursor to the film too far uphill, by a mean 1.6 to 1.9 eV a molecule (47% to 57% of the mean size). Their spread doesn't show this error, and how it's shared among the steps is unknown.", "A random 75 early fragments were searched again, about three times as hard and from another seed. In rev-vdW-DF2 that found a state over 0.1 eV lower (3% of a mean formation energy) in 6 of them, by at most 0.8 eV. The larger ones among them had had about 50 to 65 starts on PET-MAD, where later ones have 112."], "first_starts_that_became_something_else_on_PET-MAD": {"MoHO(cyclo[CCHCHCHCH])*": 3, "MoO(cyclo[CCCHCHCH])* + 2 H*": 2, "MoH2O(cyclo[CCCHCHCH])*": 2, "MoO(cyclo[CCHCHCHCH])* + H*": 2}, "formation_energy_eV": {"reaction": "Mo(solid) + 5 CH4(g) + H2O(g) → MoO(Cp)* + 8.5 H2(g)", "rev-vdW-DF2": 2.26, "r²SCAN+rVV10": 2.74, "optB88-vdW": 2.28, "RPBE": 4.28, "range": "2.02 eV, 70% of their mean size (0.48 eV without RPBE)", "signs": "agree"}, "in_rev-vdW-DF2": {"bonded": "Mo to 7 Mo; C to 2 Mo (×2); H to 1 Mo; C to 1 Mo (×2); O to 1 Mo", "bonds_to_the_slab_Å": {"Mo1–Mo(s)": [2.59, 2.64, 2.68, 2.77, 3.06, 3.09, 3.1], "C2–Mo(s)": [2.23, 2.43], "H3–Mo(s)": [2.15], "C4–Mo(s)": [2.54, 2.61], "C8–Mo(s)": [2.58], "C10–Mo(s)": [2.38], "O12–Mo(s)": [1.9]}, "own_bonds_Å": {"Mo1–C4": 2.5, "C2–C4": 1.51, "Mo1–C6": 2.17, "C4–C6": 1.47, "Mo1–C8": 2.61, "C6–C8": 1.44, "C2–C10": 1.48, "C8–C10": 1.43, "Mo1–O12": 1.97}, "bader_charge_e": -1.28, "bader_charges_e": {"Mo1": 0.7, "C2": -0.31, "C4": -0.29, "C6": -0.2, "C8": -0.16, "C10": -0.17, "O12": -1.0}, "work_function_eV": {"clean": 4.27, "with_it": 4.12}, "d_band_centre_of_the_bonded_atoms_when_clean_eV": -0.16, "largest_move_of_a_slab_atom_Å": 0.2, "wavenumbers_cm-1": "115 138 142 157 172 177 186 197 269 343 386 546 597 616 641 671 743 758 829 836 878 908 964 989 1014 1025 1125 1174 1258 1309 1334 2578 2888 3083 3088 3101", "poses_and_their_eV_above_it_on_the_structures_mesh": [["Mo to 7 Mo; C to 2 Mo (×2); H to 1 Mo; C to 1 Mo (×2); O to 1 Mo", 0.0], ["Mo to 7 Mo; C to 2 Mo (×2); H to 1 Mo; C to 1 Mo (×2); O to 1 Mo", 0.02], ["Mo to 7 Mo; C to 2 Mo (×2); H to 1 Mo; C to 1 Mo (×2); O to 2 Mo", 0.05], ["Mo to 7 Mo; C to 1 Mo (×5); O to 1 Mo", 0.06], ["Mo to 7 Mo; C to 1 Mo; O to 2 Mo", 0.11]], "structure_Å": "Mo1 0.00 0.00 1.00; C2 -3.22 0.81 1.53; H3 -4.25 0.72 2.00; C4 -2.31 -0.34 1.88; H5 -2.78 -1.32 2.08; C6 -1.25 0.16 2.76; H7 -0.77 -0.39 3.57; C8 -1.27 1.60 2.62; H9 -0.63 2.28 3.20; C10 -2.44 2.01 1.92; H11 -2.90 3.00 2.04; O12 1.72 -0.30 1.92; Mo(s) 0.02 -0.03 -1.59; Mo(s) 1.68 1.91 -0.71; Mo(s) -2.61 0.48 -0.58; Mo(s) 0.83 -2.45 -0.70; Mo(s) -1.68 -2.00 0.07; Mo(s) -0.84 2.37 0.20; Mo(s) 2.51 -0.51 0.20; Mo(s) -5.16 0.99 0.07"}, "run_times": ["a search for a fragment's poses with the learned potential PET-MAD (96 atoms): 555 s on 16 vCPUs (AMD EPYC).", "relaxations with a learned potential, and not DFT (96 atoms): 24 s on one shared H100.", "rev-vdW-DF2 relaxation of a slab, 6 runs (84 to 96 atoms): 71 to 646 s each on 16 vCPUs (AMD EPYC, Intel Xeon).", "rev-vdW-DF2 single point on a slab, with a search for lower electronic states, 3 runs (84 to 96 atoms): 73 to 597 s each on 16 vCPUs (AMD EPYC, Intel Xeon).", "r²SCAN+rVV10 single point on a slab, with a search for lower electronic states, 2 runs (84 to 96 atoms): 220 to 441 s each on 16 vCPUs (AMD EPYC).", "optB88-vdW single point on a slab, with a search for lower electronic states, 2 runs (84 to 96 atoms): 70 to 106 s each on 16 vCPUs (AMD EPYC).", "RPBE single point on a slab, with a search for lower electronic states, 2 runs (84 to 96 atoms): 80 to 246 s each on 16 vCPUs (AMD EPYC, Intel Xeon).", "a run of the DFT code that needed more memory (96 atoms): 1,259 s on 16 vCPUs (Intel Xeon).", "rev-vdW-DF2 single point on a slab, with a search for lower electronic states (96 atoms): 596 s on 32 vCPUs (Intel Xeon).", "rev-vdW-DF2 force constants of an adsorbate by finite differences in the DFT code, 2 runs (96 atoms): 1,189 to 2,413 s each on 16 vCPUs (Intel Xeon)."]}